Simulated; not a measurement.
{"formula": "W10O29", "space_group": "P2/m", "property": "relaxed structure and ground state", "method": {"name": "B3LYP", "program": "dft", "in_general": "The crystal is relaxed with density functional theory in a plane-wave PAW code, using B3LYP, a hybrid functional that was fitted to molecules, with a fifth of exact exchange, with spin. DFT starts from a learned potential's guess (PET-MAD or PET-OMat) where that lies near the starting structure, and from the starting structure too where the guess goes far. A few collinear magnetic orders are tried wherever a moment survives, and the relaxation keeps the starting symmetry unless such an order lowers it. All this is at 0 K, for perfectly ordered crystals, without zero-point energy, spin–orbit coupling, a Hubbard U or long-range dispersion forces. Here r²SCAN relaxes each crystal first and searches its magnetic orders. B3LYP then relaxes it again on a coarser k-mesh, and its energy is corrected to the usual mesh by the change that r²SCAN shows between the two. In HSE06, where we tested it, that leaves an error of about 2 meV per atom in an insulator, and up to 20 in a metal. Where both functionals give a crystal no moments and a gap of over 0.15 eV, and r²SCAN shows that the coarser mesh displaces its structure, that is corrected in the same way."}, "notes": ["B3LYP began from r²SCAN's result, and ran on a coarser k-mesh. Its energy is corrected to the usual mesh by the change that r²SCAN shows between the two, which in a metal leaves it uncertain by 5 to 20 meV per atom."], "values": {"volume_Å3_per_atom": 14.01, "density_g_per_cm3": 7.0, "formation_energy_eV_per_atom": -2.33, "band_gap_eV": 0.0, "magnetic_order": "none"}, "structure": {"cell": {"a": 12.113, "b": 3.79, "c": 23.869, "beta": 94.13}, "sites": [["W", "2m", 0.0179, 0, 0.8242], ["W", "2m", 0.111, 0, 0.3286], ["W", "2m", 0.1439, 0, 0.9736], ["W", "2m", 0.1782, 0, 0.62], ["W", "2m", 0.2346, 0, 0.4846], ["W", "2m", 0.2705, 0, 0.1225], ["W", "2m", 0.3093, 0, 0.774], ["W", "2m", 0.3982, 0, 0.2749], ["W", "2m", 0.4365, 0, 0.9257], ["W", "2m", 0.4757, 0, 0.569], ["O", "1a", 0, 0, 0], ["O", "1d", 0.5, 0, 0], ["O", "2m", 0.0359, 0, 0.6384], ["O", "2m", 0.0491, 0, 0.2591], ["O", "2m", 0.082, 0, 0.8955], ["O", "2m", 0.1272, 0, 0.5323], ["O", "2m", 0.1261, 0, 0.1532], ["O", "2m", 0.1637, 0, 0.792], ["O", "2m", 0.1706, 0, 0.4161], ["O", "2m", 0.2091, 0, 0.0505], ["O", "2m", 0.2502, 0, 0.6872], ["O", "2m", 0.2564, 0, 0.3113], ["O", "2m", 0.2921, 0, 0.948], ["O", "2m", 0.3221, 0, 0.5758], ["O", "2m", 0.3348, 0, 0.2059], ["O", "2m", 0.3713, 0, 0.8443], ["O", "2m", 0.4012, 0, 0.4796], ["O", "2m", 0.4174, 0, 0.1026], ["O", "2m", 0.4565, 0, 0.7422], ["O", "2m", 0.4642, 0, 0.3624], ["O", "2n", 0.0171, 0.5, 0.8188], ["O", "2n", 0.112, 0.5, 0.3375], ["O", "2n", 0.1446, 0.5, 0.9731], ["O", "2n", 0.1792, 0.5, 0.6119], ["O", "2n", 0.2525, 0.5, 0.4874], ["O", "2n", 0.2714, 0.5, 0.1273], ["O", "2n", 0.3087, 0.5, 0.7663], ["O", "2n", 0.3995, 0.5, 0.284], ["O", "2n", 0.4372, 0.5, 0.923], ["O", "2n", 0.4743, 0.5, 0.563]], "relaxed_in": "B3LYP", "starting_structure": "a measured one from the Crystallography Open Database", "before_relaxation": {"space_group": "P2/m", "cell": {"a": 12.1, "b": 3.78, "c": 23.4, "beta": 95}, "sites": [["W", "2m", 0.019, 0, 0.822], ["W", "2m", 0.11, 0, 0.331], ["W", "2m", 0.147, 0, 0.974], ["W", "2m", 0.178, 0, 0.618], ["W", "2m", 0.24, 0, 0.483], ["W", "2m", 0.273, 0, 0.128], ["W", "2m", 0.308, 0, 0.771], ["W", "2m", 0.403, 0, 0.28], ["W", "2m", 0.437, 0, 0.923], ["W", "2m", 0.47, 0, 0.568], ["O", "1a", 0, 0, 0], ["O", "1d", 0.5, 0, 0], ["O", "2m", 0.034, 0, 0.643], ["O", "2m", 0.046, 0, 0.255], ["O", "2m", 0.083, 0, 0.898], ["O", "2m", 0.105, 0, 0.525], ["O", "2m", 0.127, 0, 0.153], ["O", "2m", 0.163, 0, 0.796], ["O", "2m", 0.175, 0, 0.407], ["O", "2m", 0.21, 0, 0.051], ["O", "2m", 0.243, 0, 0.694], ["O", "2m", 0.257, 0, 0.306], ["O", "2m", 0.292, 0, 0.948], ["O", "2m", 0.313, 0, 0.578], ["O", "2m", 0.338, 0, 0.204], ["O", "2m", 0.372, 0, 0.847], ["O", "2m", 0.4, 0, 0.474], ["O", "2m", 0.418, 0, 0.103], ["O", "2m", 0.452, 0, 0.745], ["O", "2m", 0.467, 0, 0.356], ["O", "2n", 0.019, 0.5, 0.822], ["O", "2n", 0.11, 0.5, 0.331], ["O", "2n", 0.147, 0.5, 0.974], ["O", "2n", 0.178, 0.5, 0.618], ["O", "2n", 0.24, 0.5, 0.483], ["O", "2n", 0.273, 0.5, 0.128], ["O", "2n", 0.308, 0.5, 0.771], ["O", "2n", 0.403, 0.5, 0.28], ["O", "2n", 0.437, 0.5, 0.923], ["O", "2n", 0.47, 0.5, 0.568]]}}, "measured": ["Measured at an unlisted temperature: a = 12.100 Å, b = 3.780 Å, c = 23.400 Å and β = 95.00° (Arkiv foer Kemi 1, 513, 1949; COD 1538317). The relaxed volume is 2.5% larger. In the measured cell, the relaxed fractional coordinates put the farthest atom 0.31 Å from its measured place. One W atom's nearest neighbours in the measured crystal include O at 1.88 Å, and in the relaxed one those two lie 2.18 Å apart, while another O has come from 1.88 to 1.77 Å."], "notes_on_the_results": {"notes": ["Relaxed W₁₀O₂₉: space group P2/m, 78 atoms in the primitive cell, 14.01 Å³ per atom, 7.00 g/cm³", "Neighbours: W1, W2, W3, W4, W6, W7, W8 and W9 have 6 O at 1.77 to 2.18 Å [WO₆ octahedron, uneven bonds, angles 73 to 101°]. W5 and W10 have 6 O (5 at 1.74 to 2.03 and 1 at 2.26 to 2.35 Å) [WO₆ octahedron, uneven bonds, angles 71 to 109°]. O1, O2, O3, O5, O7, O8, O10, O12, O13, O18, O19, O21, O22, O23, O24, O25, O26, O27, O28, O29 and O30 have 2 W at 1.81 to 2.00 Å (167 to 180° apart). O4, O9, O11, O15, O16 and O20 have 2 W (1 at 1.74 to 1.79 and 1 at 2.04 to 2.18 Å) (170 to 178° apart). O6 has 2 W at 1.79 and 2.14 Å (117° apart). O14 has 3 W (1 at 1.88, 1 at 2.10 and 1 at 2.35 Å). O17 has 3 W (1 at 1.95, 1 at 2.03 and 1 at 2.26 Å). The shortest W–W distance is 3.35 Å.", "DFT ends in this structure both from the starting structure and from a learned potential's guess. Those two relaxations were in r²SCAN, from whose result B3LYP went on.", "Formation energy: −2.330 eV per atom, from bcc W (space group Im-3m) and O₂ molecules.", "Magnetism: no moments. No lower state with moments came from a search in r²SCAN. B3LYP wasn't started with opposed spins, with which it often opens a gap in a salt whose d levels are partly filled. So such a state may lie lower.", "r²SCAN had relaxed the crystal to 13.82 Å³ per atom.", "Band gap (B3LYP): none, so it is a metal."]}, "run_times": {"this_calculation": ["The learned potential PET-MAD, first guess at the structure, which DFT may not use (78 atoms): 38 s on 4 vCPUs (AMD EPYC).", "r²SCAN single point, 3 runs (78 atoms): from 4 s (10 k-points, spin-polarised) to 6 s (108 k-points) on one H100 GPU, summing to 14 s.", "r²SCAN single point, 8 runs (78 atoms, 16 k-points, light settings): from 27 s to 3.4 min (spin-polarised) on 4 vCPUs, summing to 14 min.", "r²SCAN single point, 5 runs (78 atoms): from 17 s (6 k-points) to 3.2 min (108 k-points) on 16 vCPUs, summing to 6.1 min.", "r²SCAN relaxation, 2 runs (78 atoms): 5 s (21 k-points, 9 steps) and 9 s (42 k-points, 15 steps) on one H100 GPU.", "r²SCAN+U single point, 20 runs (78 atoms): from 19 s (16 k-points, light settings) to 8.6 min (16 k-points, spin-polarised, light settings) on 16 vCPUs, summing to 55 min.", "r²SCAN+U search for the lowest filling of the orbitals (78 atoms, 4 k-points, spin-polarised, light settings): 6.4 min on 16 vCPUs (AMD EPYC).", "B3LYP single point, 2 runs (78 atoms, 6 k-points): 9.7 to 11 min each on 32 vCPUs (Intel Xeon).", "B3LYP relaxation (78 atoms, 6 k-points, 13 steps): 85 min on 32 vCPUs (Intel Xeon).", "Together these used 76 vCPU-hours and 28 s of an H100."]}}